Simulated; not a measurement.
{"material": "amorphous Sn₄₃Ga₃₆Si₂₁ oxide", "family": "amorphous oxide semiconductors", "design": {"base": "Sn", "second": "Ga", "second_percent": 36, "third": "Si", "third_percent": 21, "fourth": null, "fourth_percent": 0}, "nominal_atomic_percent": {"Ga": 12.77, "O": 64.54, "Si": 7.45, "Sn": 15.25}, "method": "One cell of this glass, which learned potentials quenched from the melt and DFT then relaxed. One cell's values scatter about the glass's. Springs kept the hot anions from pairing. So fast a quench leaves more disorder than a real glass has, and the composition may really crystallise or unmix. VASP then calculated the cells in r²SCAN+rVV10 at one k-point, without spin. A cell counts as relaxed if no force is over 0.15 eV/Å. A learned potential proposes how the ions follow a strain or a field, and directions in which it slides are pinned. That can leave one cell's modulus a fifth too high. The moduli are Voigt's averages, an upper bound. Neighbours are counted within 1.32 times the cation's usual distance to its three nearest anions, and their means are over the cations. The mean bond length averages each kind of bond's median. The formation energy is from the elements' crystals and molecules, whose runs had their own cutoff and k-meshes, with no correction. The electrons' responses are plain r²SCAN's. The spectrum is of independent electrons on a finer mesh, with the empty bands raised by HSE06's shift. Tauc's line is fitted where α is 30,000 to 200,000 per cm, and no gap is given where it ends well below the cells' lowest transitions. The index is at 633 nm, from ε∞ in a finite field, with that spectrum's dispersion.", "check_against_measurements": {"summary": "Against measurements on dense films and bulk glasses of oxides and oxynitrides, this method's mean error, and its root-mean-square error in a change, were: density 1% low and 5% (45 cases); Young's modulus 18% low and 21% (29 cases); index 1% high and 3% (34 cases); dielectric constant κ 3% low and 37% (76 cases); Tauc gap 13% low and 23% (31 cases, and 1 with no value). Over amorphous materials of all sorts, they were 1% high and 2% for 50 bond lengths, and 1% high and 13% for 53 coordination numbers. No formation energy or thermal conductivity was compared.", "properties": {"density": {"bar": "met", "least_change_taken_as_resolved": "12%"}, "Young's modulus": {"bar": "missed, with an error in a change of 21% (23% among films), against a bar of 11% and 64% for predicting no change", "least_change_taken_as_resolved": "26%"}, "refractive index": {"bar": "missed, with an error in a change of 4.1% among films, against a bar of 3.5% and 19% for predicting no change", "least_change_taken_as_resolved": "7%"}, "dielectric constant κ": {"bar": "missed, with an error in a change of 37% (45% among films), against a bar of 15% and 90% for predicting no change", "least_change_taken_as_resolved": "57%"}, "mean bond length": {"bar": "missed, with an error in a change of 2.7% among films, against a bar of 2% and 22% for predicting no change", "least_change_taken_as_resolved": "4%"}, "mean coordination number": {"bar": "missed, with an error in a change of 13% (15% among films), against a bar of 10% and 69% for predicting no change", "least_change_taken_as_resolved": "17%"}}}, "atoms_in_the_cell": {"Ga": 12, "O": 64, "Si": 8, "Sn": 15}, "density_g_per_cm3": 5.229, "youngs_modulus_gpa": 104.296, "mean_coordination": 5.0, "mean_bond_length_angstrom": 1.927, "formation_energy_ev_per_atom": -2.067, "static_dielectric_constant": 11.644, "refractive_index": 1.901, "bulk_modulus_gpa": 82.986, "shear_modulus_gpa": 40.408, "electronic_dielectric_constant": 3.49, "hse06_gap_between_levels_at_gamma_ev": 2.711, "failures": [], "structure_from_the_learned_potential": {"cubic_cell_side_angstrom": 10.75, "positions_angstrom": {"Ga": [[2.847, 2.201, 7.935], [9.115, 7.128, 6.786], [10.411, 5.303, 9.273], [2.803, 5.551, 10.298], [5.102, 3.646, 10.109], [3.998, 6.174, 7.814], [10.664, 9.765, 1.327], [3.777, 2.927, 5.309], [1.942, 8.585, 9.72], [8.264, 8.73, 10.079], [6.76, 2.635, 6.764], [0.262, 6.788, 4.265]], "O": [[8.314, 0.429, 5.454], [8.75, 4.568, 9.13], [9.992, 3.079, 0.04], [2.845, 7.109, 9.24], [3.102, 9.835, 10.376], [5.42, 0.127, 4.588], [7.436, 9.285, 3.858], [0.307, 5.16, 5.102], [6.258, 8.986, 9.934], [5.502, 5.949, 3.568], [3.077, 0.149, 2.057], [5.072, 0.445, 0.347], [1.027, 8.326, 0.699], [3.8, 1.335, 6.557], [9.39, 7.424, 4.82], [5.262, 9.201, 2.524], [4.337, 7.314, 0.769], [8.218, 7.346, 8.885], [9.282, 2.063, 3.104], [4.064, 4.789, 9.05], [6.317, 5.159, 10.544], [8.69, 10.225, 9.186], [5.537, 7.024, 8.413], [8.06, 3.512, 5.812], [3.942, 4.755, 1.039], [5.63, 2.828, 0.936], [2.014, 2.669, 1.065], [5.582, 3.273, 5.43], [1.992, 7.533, 4.057], [10.595, 2.275, 5.453], [9.589, 8.904, 6.966], [0.874, 1.053, 3.233], [1.175, 1.613, 8.149], [3.149, 2.178, 3.752], [7.65, 6.009, 6.731], [5.125, 5.744, 6.176], [3.995, 8.39, 5.314], [7.369, 7.085, 1.661], [0.615, 0.52, 0.597], [6.57, 3.461, 8.534], [10.59, 3.659, 7.45], [9.006, 8.996, 0.992], [1.393, 8.736, 6.227], [10.154, 9.63, 3.164], [8.256, 5.041, 3.716], [0.793, 9.459, 8.694], [6.68, 0.701, 2.385], [0.449, 3.864, 2.799], [2.72, 3.598, 6.695], [1.69, 5.797, 1.159], [2.484, 10.337, 4.533], [9.164, 1.698, 7.886], [6.503, 0.94, 7.361], [6.718, 9.125, 7.14], [10.404, 6.919, 2.494], [10.579, 6.355, 7.643], [7.602, 1.386, 0.014], [0.058, 0.218, 6.487], [2.659, 6.321, 6.539], [4.404, 9.429, 7.983], [1.438, 4.823, 9.153], [10.158, 6.423, 10.668], [3.106, 4.689, 4.122], [3.685, 2.183, 9.575]], "Si": [[0.348, 9.513, 7.18], [6.22, 10.206, 3.352], [0.417, 6.812, 1.059], [2.453, 8.815, 5.024], [2.464, 0.747, 3.404], [10.682, 2.033, 7.158], [5.773, 8.634, 8.395], [6.292, 1.369, 0.957]], "Sn": [[1.216, 4.977, 6.971], [5.076, 10.537, 6.455], [7.137, 5.67, 8.742], [2.877, 1.003, 0.263], [9.653, 3.749, 4.373], [9.953, 0.544, 4.393], [8.513, 2.632, 9.574], [4.769, 9.223, 0.646], [8.603, 8.048, 2.897], [6.782, 5.021, 5.09], [8.272, 10.534, 7.317], [5.688, 6.067, 1.508], [3.873, 6.405, 4.786], [2.446, 4.15, 2.345], [0.003, 2.232, 1.624]]}}, "structure_relaxed_by_dft": {"cubic_cell_side_angstrom": 10.708, "positions_angstrom": {"Ga": [[2.834, 2.21, 7.901], [9.073, 7.1, 6.817], [10.387, 5.191, 9.289], [2.829, 5.504, 10.293], [5.136, 3.562, 10.015], [3.969, 6.135, 7.793], [10.624, 9.73, 1.343], [3.762, 2.965, 5.277], [1.936, 8.534, 9.681], [8.232, 8.695, 10.053], [6.762, 2.571, 6.677], [0.295, 6.796, 4.28]], "O": [[8.252, 0.47, 5.426], [8.698, 4.541, 9.063], [9.979, 3.101, 10.682], [2.834, 7.052, 9.206], [3.084, 9.786, 10.358], [5.394, 0.152, 4.578], [7.397, 9.209, 3.876], [0.327, 5.149, 5.084], [6.245, 8.928, 9.912], [5.489, 5.959, 3.565], [3.082, 0.176, 2.04], [5.092, 0.43, 0.332], [1.017, 8.284, 0.697], [3.767, 1.344, 6.507], [9.352, 7.383, 4.834], [5.204, 9.147, 2.553], [4.329, 7.271, 0.756], [8.198, 7.319, 8.83], [9.223, 2.074, 3.057], [4.07, 4.736, 9.016], [6.316, 5.109, 10.499], [8.64, 10.205, 9.154], [5.509, 6.984, 8.402], [8.057, 3.512, 5.768], [3.949, 4.724, 1.091], [5.625, 2.81, 0.94], [2.009, 2.674, 1.046], [5.577, 3.261, 5.369], [2.045, 7.532, 3.995], [10.562, 2.289, 5.411], [9.527, 8.897, 6.932], [0.857, 1.063, 3.184], [1.166, 1.598, 8.133], [3.115, 2.23, 3.705], [7.604, 5.979, 6.707], [5.097, 5.72, 6.16], [3.982, 8.433, 5.343], [7.328, 7.057, 1.64], [0.605, 0.522, 0.566], [6.539, 3.386, 8.493], [10.551, 3.643, 7.433], [8.963, 8.96, 1.014], [1.307, 8.689, 6.111], [10.133, 9.586, 3.188], [8.209, 5.053, 3.676], [0.824, 9.425, 8.622], [6.681, 0.664, 2.39], [0.435, 3.87, 2.775], [2.714, 3.622, 6.678], [1.697, 5.764, 1.187], [2.477, 10.356, 4.529], [9.104, 1.687, 7.82], [6.43, 0.903, 7.326], [6.664, 9.061, 7.098], [10.374, 6.887, 2.512], [10.548, 6.331, 7.663], [7.646, 1.398, 0.076], [0.063, 0.246, 6.442], [2.64, 6.334, 6.502], [4.356, 9.385, 7.992], [1.467, 4.76, 9.14], [10.111, 6.365, 10.648], [3.101, 4.701, 4.139], [3.7, 2.146, 9.528]], "Si": [[0.333, 9.491, 7.125], [6.19, 10.148, 3.364], [0.419, 6.768, 1.07], [2.44, 8.823, 4.98], [2.447, 0.781, 3.374], [10.64, 2.015, 7.119], [5.738, 8.593, 8.377], [6.296, 1.351, 0.973]], "Sn": [[1.207, 4.981, 6.962], [4.987, 10.458, 6.419], [7.099, 5.65, 8.71], [2.839, 0.995, 0.238], [9.624, 3.766, 4.326], [9.892, 0.567, 4.362], [8.464, 2.612, 9.505], [4.754, 9.182, 0.663], [8.564, 7.969, 2.914], [6.755, 5.011, 5.075], [8.195, 10.482, 7.28], [5.664, 6.004, 1.497], [3.87, 6.426, 4.777], [2.447, 4.119, 2.37], [10.699, 2.25, 1.578]]}}, "run_times": ["melt and quench on the learned potential PET-MAD-S 1.6 (with VASP's single points, to correct its pressure), 6 runs (96 to 101 atoms): 2,018 to 4,549 s each on 16 vCPUs (AMD EPYC, Intel Xeon).", "r²SCAN+rVV10 relaxation in VASP, 6 runs (96 to 101 atoms): 611 to 2,996 s each on 16 vCPUs (AMD EPYC, Intel Xeon).", "r²SCAN response to a field in VASP, 4 runs (96 to 101 atoms): 1,898 to 2,483 s each on 16 vCPUs (AMD EPYC).", "r²SCAN+rVV10 force constants in VASP, 4 runs (96 to 101 atoms): 1,352 to 1,745 s each on 16 vCPUs (AMD EPYC, Intel Xeon).", "r²SCAN+rVV10 elastic constants in VASP, 6 runs (96 to 101 atoms): 1,845 to 2,884 s each on 16 vCPUs (AMD EPYC, Intel Xeon).", "HSE06 levels in VASP, 4 runs (96 to 101 atoms): 262 to 314 s each on 16 vCPUs (AMD EPYC, Intel Xeon).", "r²SCAN optical spectrum in VASP, 4 runs (96 to 101 atoms): 1,517 to 2,414 s each on 16 vCPUs (AMD EPYC, Intel Xeon)."]}